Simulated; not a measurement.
{"formula": "C10H10N2NaO4ReS2", "space_group": "P-1", "property": "effective masses", "method": {"name": "r²SCAN+rVV10 without spin–orbit coupling or phonons, as the bare bands' conductivity masses, averaged over each edge's carriers at 300 K", "program": "The DFT code and BoltzTraP2 26.3.1"}, "notes": ["A carrier's mass is the harmonic mean over directions.", "The distance to the next band is the least at one k-point, among the states within 0.1 eV of the edge.", "A density-of-states mass gives the effective density of states at 300 K, and can lie under the conductivity mass where a band isn't parabolic.", "Spin–orbit coupling on its heavy atoms can change the masses markedly.", "Values are capped at 50 mₑ. A heavier mass is only rough, and the interpolation's noise can make it far too light.", "Coordinates of k are in the reciprocal axes of the conventional cell.", "The remaining notes are on the crystal's structure and ground state.", "The gap in r²SCAN+rVV10 is typically 20 to 30% too narrow, by our tests."], "caution": "Some of these results are doubtful; see the notes after them.", "structure": {"cell": {"a": 7.744, "b": 9.518, "c": 9.922, "alpha": 103.38, "beta": 110.99, "gamma": 99.8}, "sites": [["Na", "2i", 0.2084, 0.1332, 0.1387], ["Re", "2i", 0.395, 0.7986, 0.1696], ["C", "2i", 0.0785, 0.3181, 0.6597], ["C", "2i", 0.1186, 0.3639, 0.8141], ["C", "2i", 0.1531, 0.4126, 0.5942], ["C", "2i", 0.2344, 0.5091, 0.9062], ["C", "2i", 0.2529, 0.4874, 0.152], ["C", "2i", 0.2701, 0.5567, 0.6849], ["C", "2i", 0.2747, 0.0579, 0.4943], ["C", "2i", 0.3084, 0.6042, 0.8387], ["C", "2i", 0.34, 0.5729, 0.32], ["C", "2i", 0.4084, 0.2014, 0.5101], ["O", "2i", 0.1003, 0.965, 0.8827], ["O", "2i", 0.1654, 0.3536, 0.1052], ["O", "2i", 0.2184, 0.8855, 0.1577], ["O", "2i", 0.3912, 0.245, 0.3992], ["N", "2i", 0.2838, 0.5727, 0.0638], ["N", "2i", 0.4551, 0.722, 0.3473], ["H", "2i", -0.0145, 0.2062, 0.5894], ["H", "2i", 0.0588, 0.2886, 0.8623], ["H", "2i", 0.1842, 0.8993, 0.8962], ["H", "2i", 0.1269, 0.0103, 0.8115], ["H", "2i", 0.1194, 0.3755, 0.4735], ["H", "2i", 0.127, 0.0638, 0.44], ["H", "2i", 0.2223, 0.577, 0.3563], ["H", "2i", 0.2911, 0.9637, 0.4178], ["H", "2i", 0.3311, 0.6333, 0.6375], ["H", "2i", 0.426, 0.5089, 0.3805], ["S", "2i", 0.3175, 0.0267, 0.6764], ["S", "2i", 0.4555, 0.7864, 0.9579]], "relaxed_in": "r²SCAN+rVV10", "starting_structure": "a measured one from the Crystallography Open Database"}, "values": {"electron_mass_mₑ": 9.5, "electron_masses_by_direction_mₑ": {"at 2° from c": 3.7, "at 5° from the normal to the ac plane": 30, "at 21° from a": "over 50"}, "electron_density_of_states_mass_mₑ": 11, "effective_density_of_conduction_states_at_300_K_per_cm3": 9.3e+20, "conduction_bottom_at": "zone-boundary point k = (0.5, −0.5, 0)", "distance_to_the_next_conduction_band_eV": 0.0, "hole_mass_mₑ": 13, "hole_masses_by_direction_mₑ": {"at 13° from the normal to the ab plane": 6.0, "at 13° from [110]": 19, "at 21° from [1−10]": "over 50"}, "hole_density_of_states_mass_mₑ": 11, "effective_density_of_valence_states_at_300_K_per_cm3": 8.8e+20, "valence_top_at": "zone-boundary point k = (−0.5, 0.5, 0.5)", "distance_to_the_next_valence_band_eV": 0.0}, "ground_state": {"method": "r²SCAN+rVV10", "program": "dft", "energy_above_hull_meV_per_atom": 172, "magnetic_order": "none"}, "notes_on_the_results": {"notes": ["Electrons, whose edge lies at the zone-boundary point k = (0.5, −0.5, 0): 3.66 mₑ at 2° from c, 29.5 at 5° from the normal to the ac plane and 130 at 21° from a, with a harmonic mean of 9.54. Their density-of-states mass, with all bands and valleys, is 11.1 mₑ. At the edge's own wavevector, the next band lies 0.07 eV higher. Among the states within 0.1 eV of the edge, that vertical distance falls to zero.", "Holes, whose edge lies at the zone-boundary point k = (−0.5, 0.5, 0.5): 6.05 mₑ at 13° from the normal to the ab plane, 19.0 at 13° from [110] and 170 at 21° from [1−10], with a harmonic mean of 13.4. Their density-of-states mass, with all bands and valleys, is 10.8 mₑ. At the edge's own wavevector, the next band lies 0.15 eV lower. Among the states within 0.1 eV of the edge, that vertical distance falls to zero.", "HSE06 puts the valence top at zone-boundary point k = (0, 0, 0.5), so the holes' masses may differ from these."], "on_the_method": {"known_error": "We have no test on bands as narrow as its electrons' and holes', whose masses depend strongly on the functional, and whose real carriers often hop as small polarons."}}, "run_times": {"this_property": ["r²SCAN+rVV10 single point with band energies, 6 runs (60 atoms, 18 k-points): from 8 s (bands at 7 k-points) to 62 s (bands at 297 k-points) on 16 vCPUs (AMD EPYC), summing to 3.7 min.", "BoltzTraP2, band interpolation and Boltzmann transport (60 atoms, 8 bands, 314 irreducible k-points): 5 s on 4 vCPUs (AMD EPYC).", "Together these used 60 vCPU-minutes."]}}